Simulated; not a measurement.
{"formula": "ZnV2O6", "space_group": "C2/m", "property": "elastic stiffness", "method": {"name": "r²SCAN, from the stresses under strains of about 1% with the atoms relaxed, at 0 K", "program": "dft", "known_error": "In our tests of r²SCAN on semiconductors and insulators without moments, the bulk modulus was typically 6% from the measured one (167 crystals), and the shear modulus 4%, mostly too high (57)."}, "notes": ["The constants are the independent ones, in Voigt's notation, with x along a and y in the plane of a and b.", "The first three moduli are a polycrystal's, as Hill's means of Reuss's and Voigt's bounds, and they give the sound speeds and the Debye temperature. The hydrostatic bulk modulus is a single crystal's, in the limit of zero pressure. The minimum conductivity is Cahill's estimate of what vibrations alone would carry in the same solid fully disordered, at high temperature, and isn't the crystal's.", "An elastically stable crystal can still have unstable vibrations.", "The remaining notes are on the crystal's structure and ground state.", "A measured crystal that otherwise matches it is reported with a distortion to a lower symmetry, which the calculated one lacks.", "In our tests on thirteen oxides of pentavalent V, the gap in r²SCAN was from 13% narrower than the measured one to 30% wider, and more often wider."], "caution": "Some of these results are doubtful; see the notes after them.", "structure": {"cell": {"a": 9.264, "b": 3.478, "c": 6.633, "beta": 110.33}, "sites": [["Zn", "2a", 0, 0, 0], ["V", "4i", 0.1959, 0, 0.6607], ["O", "4i", 0.0379, 0, 0.7276], ["O", "4i", 0.3058, 0, 0.4324], ["O", "4i", 0.3458, 0, 0.8887]], "relaxed_in": "r²SCAN", "starting_structure": "a calculated one from the Alexandria database"}, "values": {"bulk_modulus_GPa": 60.3, "shear_modulus_GPa": 37.2, "young_modulus_GPa": 92.5, "poisson_ratio": 0.24, "elastically_stable": true, "elastic_constants_GPa": {"C11": 138, "C12": 83.1, "C13": 30.1, "C22": 231, "C23": 79.4, "C33": 86.7, "C44": 49.3, "C55": 45.5, "C66": 52.3, "C15": -20.9, "C25": -53.2, "C35": -50.2, "C46": -9.4}, "density_g_per_cm3": 4.36, "hydrostatic_bulk_modulus_GPa": 27.2, "bulk_modulus_bounds_GPa": [27.2, 93.4], "shear_modulus_bounds_GPa": [27.4, 46.9], "universal_anisotropy_index": 6.0, "bulk_over_shear_modulus": 1.62, "young_moduli_along_x_y_z_GPa": [108, 132, 28.8], "linear_compressibilities_along_x_y_z_per_TPa": [6.1, 0.06, 30.5], "longitudinal_sound_speed_km_per_s": 5.02, "transverse_sound_speed_km_per_s": 2.92, "mean_sound_speed_km_per_s": 3.24, "debye_temperature_K": 432, "minimum_lattice_thermal_conductivity_W_per_m_K": 1.2}, "measured": ["Measured: bulk modulus 129 GPa (monoclinic ambient phase, 300 K, high-pressure synchrotron powder XRD).", "Measured on ZnV2O6 (C2): density 4350 kg/m³."], "ground_state": {"method": "r²SCAN", "program": "dft", "energy_above_hull_meV_per_atom": 5, "magnetic_order": "none"}, "notes_on_the_results": {"notes": ["The crystal is so anisotropic that its polycrystal's moduli are only a rough guide."]}, "run_times": {"this_property": ["r²SCAN relaxation in a fixed cell for the elastic constants, 9 runs (9 atoms, 200 k-points): from 5 s (1 step) to 17 s (6 steps) on 16 vCPUs (AMD EPYC), summing to 1.8 min."]}}